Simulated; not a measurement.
{"formula": "KSrPuF6", "space_group": "P-31c", "property": "a calculation that gave no result", "of": {"calculation": "a core-hole calculation", "settings": {"element": "F", "functional": "hse06"}}, "method": {"name": "a core-hole calculation in HSE06, for the crystal as relaxed in r²SCAN", "program": "dft"}, "notes": ["The remaining notes are on the crystal's structure and ground state.", "A partly filled 5f shell has several states in r²SCAN, and a calculation can end in one that is up to 0.1 eV per atom above the lowest, with another gap and another ranking of the magnetic orders.", "r²SCAN puts the filled 5f levels of plutonium too high and the empty ones too low, so the real gap may be much wider than r²SCAN's, as it was by 1.5 to 2 eV in our tests of three dioxides.", "With spin–orbit coupling a gap in r²SCAN is usually too narrow, so it needn't be nearer the real one than the gap without.", "r²SCAN can choose the wrong magnetic order, or give one to a crystal that really has none."], "caution": "The crystal's structure or ground state is in some doubt; see the notes after the results.", "structure": {"cell": {"a": 6.514, "c": 9.605}, "sites": [["K", "2b", 0, 0, 0], ["Sr", "2c", "1/3", "2/3", 0.25], ["Pu", "2d", "2/3", "1/3", 0.25], ["F", "12i", 0.0143, 0.3675, 0.6355]], "relaxed_in": "r²SCAN", "starting_structure": "a calculated one from the Alexandria database"}, "ground_state": {"method": "r²SCAN", "program": "dft", "energy_above_hull_meV_per_atom": 154, "magnetic_order": "ferromagnetic", "kind_of_order_is_decided_in_this_method": false}, "notes_on_the_results": {"notes": ["The electrons did not reach self-consistency.", "The remaining notes are on the crystal's structure and ground state.", "The ground state's moments on plutonium are the spins alone, without the orbital moments that spin–orbit coupling brings. The real moments on plutonium, and their order, may be quite different, or they may vanish.", "The magnetic order is undecided, since the lowest states are too close to rank with confidence.", "A distortion to a lower symmetry strains the crystal by up to 0.5% and shifts atoms by up to 0.02 Å, which is averaged out in the structure that is given."]}, "run_times": {"this_calculation": ["HSE06 single point (18 atoms, 24 k-points, spin-polarised): 5.5 min on 16 vCPUs (Intel Xeon).", "PBEsol+U DFPT permittivity and Born charges with their ground state (18 atoms, 63 k-points, spin-polarised): 3.4 min on 16 vCPUs (AMD EPYC).", "pydefect, image-charge correction: 2 s on 4 vCPUs (Intel Xeon).", "HSE06 ΔSCF core-level binding energy from a ground state and a core-hole run, with its SCF unconverged (54 atoms, 8 k-points, spin-polarised): 42 min on 32 vCPUs (Intel Xeon).", "Together these used 25 vCPU-hours."]}}